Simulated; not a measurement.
{"formula": "KBa2V2F11", "space_group": "C2/m", "property": "Bader charges", "method": {"name": "r²SCAN+U (U = 1 eV on V), with Bader's analysis of the density", "program": "our DFT code", "known_error": "In our tests on over 100 crystals, our DFT code's and VASP's mean charges of an element differed by 0.01 e in the median, and by about 0.3 e at most, in perchlorates, where our DFT code's match a calculation with all the electrons."}, "notes": ["A Bader charge is not an oxidation state: in a salt it's usually smaller, and in an alloy it also counts how the atoms share the space.", "Our own script averages the atoms' charges, and gives any maximum of the density on a bond between two like atoms of a non-metal or metalloid to those atoms.", "The remaining notes are on the crystal's structure and ground state.", "In our tests on five chlorides and bromides, the gap in r²SCAN with a U was up to 1.5 eV too narrow. We have tested no fluoride, whose gap may be several eV too narrow.", "r²SCAN+U can choose the wrong magnetic order, or give one to a crystal that really has none.", "With a U, an order of the d orbitals can distort a crystal far more than it really does."], "values": {"mean_charges_e": {"K": 0.94, "Ba": 1.74, "V": 2.09, "F": -0.78}, "mean_basin_volumes_Å3": {"K": 23.0, "Ba": 22.5, "V": 7.6, "F": 15.3}}, "structure": {"cell": {"a": 16.687, "b": 5.813, "c": 5.842, "beta": 108.68}, "sites": [["K", "2a", 0, 0, 0], ["Ba", "4i", 0.2503, 0, 0.7537], ["V", "4i", 0.3779, 0, 0.3672], ["F", "2d", 0, 0.5, 0.5], ["F", "4i", 0.2524, 0, 0.2348], ["F", "8j", 0.1265, 0.2661, 0.8674], ["F", "8j", 0.135, 0.2684, 0.4118]], "relaxed_in": "r²SCAN+U (U = 1 eV on V)", "starting_structure": "a calculated one, made by putting other elements into a structure from the Materials Project or the Crystallography Open Database and relaxing it with the learned potential PET-OMat"}, "ground_state": {"method": "r²SCAN+U", "program": "our DFT code", "energy_above_hull_meV_per_atom": 34, "magnetic_order": "antiferromagnetic"}, "notes_on_the_results": {"notes": ["The basins leave out 6% of the cell, where the density is under 0.001 electrons per bohr³.", "The remaining notes are on the crystal's structure and ground state.", "The crystal's relaxation began in space group I4/mmm with 16 atoms in the primitive cell, and didn't keep that symmetry."]}, "run_times": {"this_property": ["Our DFT code, r²SCAN+U single point with Bader charges (16 atoms, 147 k-points, spin-polarised): 69 s on 16 vCPUs (Intel Xeon)."]}}